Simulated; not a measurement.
{"formula": "Cd5(BO3)3F", "space_group": "Cm", "property": "lattice thermal conductivity", "of": {"temperature_K": 300}, "method": {"name": "harmonic phonons by finite displacements in r²SCAN", "program": "Our DFT code for the forces and phonopy 4.13 for the interpolation, with our own scripts for the force constants and sums", "known_error": "In our tests of r²SCAN, 11 of 136 crystals with a measured structure had an imaginary mode, and in 7 crystals whose lowest mode was at 20i to 73i cm⁻¹, VASP's lay within 9 cm⁻¹ of it."}, "notes": ["Wavevectors q are in the reciprocal axes of the conventional cell.", "The remaining notes are on the crystal's structure and ground state.", "The gap of an oxide of Zn, Cd, In or tetravalent Sn in r²SCAN is often half the real one."], "caution": "Some of these results are doubtful; see the notes after them.", "values": {"conductivity_W_per_m_K": null}, "structure": {"cell": {"a": 8.039, "b": 15.888, "c": 3.431, "beta": 99.59}, "sites": [["Cd", "2a", 0, 0, 0], ["Cd", "4b", 0.1076, 0.3813, 0.2874], ["Cd", "4b", 0.2296, 0.1765, 0.6274], ["B", "2a", 0.3512, 0, 0.6775], ["B", "4b", 0.4106, 0.3032, 0.0453], ["O", "2a", 0.1794, 0, 0.5796], ["O", "4b", 0.0497, 0.1448, 0.0613], ["O", "4b", 0.2552, 0.3263, 0.8391], ["O", "4b", 0.4215, 0.2273, 0.2394], ["O", "4b", 0.4373, 0.0753, 0.7259], ["F", "2a", 0.7947, 0, 0.395]], "relaxed_in": "r²SCAN", "starting_structure": "a measured one from the Crystallography Open Database"}, "ground_state": {"method": "r²SCAN", "program": "our DFT code", "energy_above_hull_meV_per_atom": 1, "magnetic_order": "none"}, "notes_on_the_results": {"notes": ["No conductivity was calculated, since the Boltzmann equation needs every phonon to be real.", "There are imaginary modes at 2 of the 6 wavevectors that were calculated. The lowest calculated mode is 41i cm⁻¹ at q = (0, 0, 1/2). It has 58% of its kinetic energy on Cd and 40% on O. O moves furthest. So the crystal would distort at 0 K, unless zero-point motion prevents it. Heat can make such a structure stable, which harmonic phonons can't show."]}, "run_times": {"this_property": ["Our DFT code, r²SCAN single point (18 atoms, 120 k-points): 66 s on 4 vCPUs (Intel Xeon).", "Our DFT code, r²SCAN single point, 253 runs: from 12 s (18 atoms, 120 k-points) to 67 s (36 atoms, 60 k-points) on 16 vCPUs (Intel Xeon), summing to 2.4 h.", "Our DFT code, r²SCAN DFPT permittivity and Born charges with their ground state (18 atoms, 81 k-points, further k-points of its own for the field's response): 76 s on 16 vCPUs (Intel Xeon).", "phonopy, phonon spectrum and thermal properties from given force constants (18 atoms): 12 s on 4 vCPUs (AMD EPYC).", "phonopy, phonon density of states from given force constants (18 atoms): 6 s on 4 vCPUs (AMD EPYC).", "Together these used 39 vCPU-hours."]}}